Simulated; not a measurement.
{"formula": "Hf3PSe3", "space_group": "I4_132", "property": "electric field gradients and quadrupole couplings", "method": {"name": "r²SCAN", "program": "dft", "known_error": "In our tests on 74 crystals, 83 quadrupole couplings of various elements lay typically 10% from the measured ones, and within 25% four times in five, though small ones can be far off."}, "notes": ["The gradients are for atoms at rest. Vzz is the tensor's principal value of largest size. A coupling is the size of eQVzz/h, for the isotope's tabulated quadrupole moment Q (Stone, IAEA, INDC(NDS)-0833, 2021).", "Spin–orbit coupling is left out, which can move the gradients at and beside Hf. In our tests it moved some heavy elements' by next to nothing, and Bi's in Bi₂Se₃ by over half."], "caution": "The crystal's structure or ground state is in some doubt; see the notes after the results.", "values": {"sites": {"Hf": {"Vzz_1e21_V_per_m2": -4.98, "asymmetry": 0.69, "Vzz_axis": "along ⟨100⟩ (towards a neighbouring Se)", "isotope": "177Hf", "quadrupole_coupling_size_MHz": 406, "highest_NQR_line_MHz": 82.7}, "P": {"Vzz_1e21_V_per_m2": -0.164, "asymmetry": 0.0}, "Se": {"Vzz_1e21_V_per_m2": 8.92, "asymmetry": 0.01}}}, "structure": {"cell": {"a": 10.597}, "sites": [["Hf", "24g", 0.125, 0.1136, 0.3636], ["P", "8a", 0.125, 0.125, 0.125], ["Se", "24h", 0.125, 0.3788, 0.8712]], "relaxed_in": "r²SCAN", "starting_structure": "a calculated one from the Alexandria database"}, "ground_state": {"method": "r²SCAN", "program": "dft", "energy_above_hull_meV_per_atom": 0, "magnetic_order": "none"}, "notes_on_the_results": {"notes": ["The remaining notes are on the crystal's structure and ground state.", "In r²SCAN, a gap as narrow as this crystal's is often half the real one, or less."]}, "run_times": {"this_property": ["r²SCAN single point with electric field gradients (28 atoms, 4×4×4 k-mesh): 90 s on 4 vCPUs (Intel Xeon)."]}}